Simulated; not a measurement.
{"formula": "C22H24N4O4Zn", "space_group": "P-1", "property": "doping limits", "method": {"name": "r²SCAN+rVV10 supercells of the charged native defects, at one k-point, corrected for their size, and set against HSE06's band edges", "program": "VASP 6.6.1, with our DFT code for the band edges and the permittivity, and pydefect 0.10.1 for the correction", "known_error": "Where two crystals' limits differed by 0.75 eV or more, the one with the lower value had reached the higher measured carrier density in 26 of 26 p-type pairs, mostly against three oxides, and 36 of 47 n-type ones, and in wide gaps the limits can be too hopeful by 0.7 eV or more."}, "notes": ["A limit is the Fermi level at which the first of these native defects costs nothing, and says nothing of whether a dopant dissolves or is shallow.", "The remaining notes are on the crystal's structure and ground state.", "The gap in r²SCAN+rVV10 is typically 20 to 30% too narrow, by our tests."], "values": {"host_band_gap_eV": 2.87, "p_type_limit_above_valence_band_eV": null, "n_type_limit_below_conduction_band_eV": null, "growth_for_these_limits": "the only one that competing phases leave"}, "structure": {"cell": {"a": 6.877, "b": 8.17, "c": 9.803, "alpha": 82.42, "beta": 73.13, "gamma": 75.07}, "sites": [["N", "2i", 0.0771, 0.0431, 0.4933], ["N", "2i", 0.2708, 0.8917, 0.8213], ["H", "2i", 0.0796, 0.6785, 0.4084], ["H", "2i", 0.0772, 0.4793, 0.3533], ["H", "2i", 0.0952, 0.7566, 0.7658], ["H", "2i", 0.162, 0.4688, 0.7777], ["H", "2i", 0.1966, 0.956, 0.2887], ["H", "2i", 0.2992, 0.5689, 0.2829], ["H", "2i", 0.3273, 0.3784, 0.0942], ["H", "2i", 0.3037, 0.2391, 0.5286], ["H", "2i", 0.35, 0.5, 0.9281], ["H", "2i", 0.3652, 0.6577, 0.5417], ["H", "2i", 0.471, 0.0169, 0.862], ["H", "2i", 0.5148, 0.2943, 0.9408], ["Zn", "1a", 0, 0, 0], ["C", "2i", 0.0409, 0.696, 0.2], ["C", "2i", 0.1145, 0.3577, 0.8369], ["C", "2i", 0.1287, 0.5972, 0.3184], ["C", "2i", 0.2018, 0.2901, 0.9511], ["C", "2i", 0.2113, 0.0284, 0.37], ["C", "2i", 0.2445, 0.7916, 0.734], ["C", "2i", 0.3566, 0.3727, 0.9793], ["C", "2i", 0.3956, 0.7379, 0.6093], ["C", "2i", 0.3915, 0.1019, 0.3382], ["C", "2i", 0.4216, 0.2061, 0.4293], ["C", "2i", 0.4506, 0.9405, 0.787], ["O", "2i", 0.1168, 0.8218, 0.1417], ["O", "2i", 0.164, 0.1614, 0.0329]], "relaxed_in": "r²SCAN+rVV10", "starting_structure": "a measured one from the Crystallography Open Database"}, "ground_state": {"method": "r²SCAN+rVV10", "program": "our DFT code", "energy_above_hull_meV_per_atom": 207, "magnetic_order": "none"}, "notes_on_the_results": {"notes": ["The limits are from vacancies of N, H, Zn, C and O; the vacancies of whole C₁₂N₄H₁₀ and C₅H₇O₂ groups; interstitial N, H, Zn, C and O; the antisites N on H, N on Zn, N on C, N on O, H on N, H on Zn, H on C, H on O, Zn on N, Zn on H, Zn on C, Zn on O, C on N, C on H, C on Zn, C on O, O on N, O on H, O on Zn and O on C. Of the sites of H and C, only three each were calculated. Net charges are in brackets, with any spin. The elements' usual charges are no guide here, so each is taken with its electrons paired at growing charges of both signs, up to one that is too great for it, and beyond 4 only as far as its ions' full charges lead. Unpaired electrons are tried where one of those states has a level for them. A listed state needn't be the defect's stable one anywhere in the gap, and at a high charge may include carriers that the host traps beside it. A defect that rebuilds its bonds in a way that wasn't calculated may cost less, which would make a limit too hopeful. No group was calculated as an interstitial. The supercell has 110 atoms, and its images lie 9.2 Å apart. There, at one mean-value k-point, away from Γ, VASP relaxed 528 defect structures with PBEsol, and then, with r²SCAN+rVV10, each defect's best at each charge that it held. A relaxation stops, often at its first step in the second functional, once it is predicted to gain under 4 meV more in the first or 8 meV in the second, and that gain is counted. One that runs out of steps may have up to 50 meV left. The size correction (after Kumagai and Oba) uses a static permittivity of 3.2 to 5.0 by axis.", "Aligned by the mean electrostatic potential, HSE06's valence-band top lies 0.62 eV below r²SCAN+rVV10's, and its conduction-band bottom 0.41 eV above r²SCAN+rVV10's, whose gap is 1.84 eV with the supercell's settings. The chemical potentials are bounded by the crystal's competing phases, calculated in our DFT code with r²SCAN+rVV10 at 0 K, and by H₂, N₂ and O₂ at 1000 K and 1 bar, with free energies from CODATA and the NIST-JANAF tables. Any lower form of its own formula is ignored. These energies put the crystal 207 meV per atom above its competing phases of other formulas, so it is taken as level with them, which narrows the chemical potentials' range or fixes them. No growth is in equilibrium with so unstable a crystal. Its own atoms' chemical potentials are on average 0.21 eV higher than those that are used, and one element's may be many times that, which could shift a limit either way. By that average the C₅H₇O₂ vacancy, which sets the p-type limit, would cost 2.9 eV more. So that limit doesn't count as a value, by any hybrid's band edges.", "p-type limit, only for information: 2.57 eV, counted from the valence-band top into the gap. With the Fermi level there, the C₅H₇O₂ vacancy (+) costs nothing. This is with chemical potentials, counted from the elements at 0 K, of −0.49 eV for N, −0.32 eV for H, −0.71 eV for Zn, 0.00 eV for C and −2.62 eV for O, in equilibrium with elemental C, solid CH₄ from the Materials Project, solid NH₃ from the Materials Project, solid ZnO from the Materials Project and solid NH₃·H₂O. By these energies the crystal can't form from H₂, N₂ and O₂ at 1000 K and 1 bar (−0.71 eV for H, −1.03 eV for N and −1.10 eV for O).", "In that growth, with the Fermi level at the valence-band top, the formation energies, in the order in which the donors would pin it, are −2.57 eV for the C₅H₇O₂ vacancy (+), −1.17 eV for N on C (+), −1.13 eV for H on O (+), −1.07 eV for interstitial H (+), −0.91 eV for H on N (+, spin 1/2), −0.83 eV for the N vacancy (+), −0.43 eV for C on N (+), −0.12 eV for H on C (+), 0.17 eV for O on C (2+), 0.21 eV for Zn on H (+), 0.56 eV for the C vacancy (2+), 0.69 eV for interstitial Zn (2+), 0.78 eV for H on N (2+), 0.71 eV for O on N (+), 0.96 eV for the O vacancy (+, spin 1/2), 1.05 eV for interstitial Zn (+, spin 1/2), 2.24 eV for the O vacancy (2+), 1.17 eV for the H vacancy (+), 1.56 eV for N on O (+), 2.66 eV for interstitial N (+), 3.14 eV for Zn on N (+), 3.46 eV for C on H (+), 3.64 eV for H on Zn (+), 7.10 eV for N on Zn (+) and 10.24 eV for O on Zn (+, spin 1/2). Where a defect costs more at a greater charge, by these energies it never takes that charge with the Fermi level in the gap. For a lower form of the H vacancy (+), the Zn vacancy (2+), a lower form of the C vacancy (2+), a lower form of the O vacancy (2+), a lower form of interstitial N (+), interstitial N (3+), a lower form of interstitial Zn (2+), interstitial C (2+), N on H (2+), H on C (3+), a lower form of Zn on N (+), Zn on N (3+), Zn on C (2+), Zn on C (4+), Zn on O (2+), C on H (3+), C on Zn (2+), O on H (+) and a lower form of O on C (2+) there is only a rough estimate from PBEsol, by which each would pin the Fermi level later. Around the C₅H₇O₂ vacancy (+), its nearest H (at first 2.56 Å away) moves about 0.05 Å outwards, counted from where the group's middle was.", "n-type limit: not settled, since the whole cell rearranged around one form of the N vacancy (−), which might pin first. The structures that did settle put it at −0.16 eV or more, counted from the conduction-band bottom into the gap. Only with the Fermi level at that value would the N vacancy (−) cost nothing. This is in the same growth.", "In that growth, with the Fermi level at the conduction-band bottom, the formation energies, in the order in which the acceptors would pin it, are 0.16 eV for the N vacancy (−), 0.20 eV for interstitial H (−), 0.65 eV for O on H (−), 0.83 eV for H on C (−), 1.15 eV for the H vacancy (−), 1.33 eV for C on N (−), 1.47 eV for N on O (−), 3.10 eV for interstitial O (2−), 1.82 eV for N on C (−), 3.69 eV for N on H (2−), 1.94 eV for interstitial N (−), 3.97 eV for the C vacancy (2−), 2.32 eV for H on Zn (−), 4.78 eV for Zn on C (2−), 2.46 eV for interstitial O (−, spin 1/2), 2.48 eV for O on N (−), 5.34 eV for interstitial C (2−), 2.86 eV for the C vacancy (−, spin 1/2), 2.95 eV for N on H (−, spin 1/2), 3.16 eV for Zn on H (−), 3.19 eV for C on H (−), 3.83 eV for Zn on N (−), 4.14 eV for interstitial C (−, spin 1/2) and 4.18 eV for Zn on C (−, spin 1/2). Where a defect costs more at a greater charge, by these energies it never takes that charge with the Fermi level in the gap. For the Zn vacancy (2−), a lower form of interstitial C (2−), N on Zn (−), a lower form of Zn on N (−), Zn on O (−), a lower form of C on H (−), O on Zn (2−) and O on C (2−) there is only a rough estimate from PBEsol, by which each would pin the Fermi level later. Around the N vacancy (−), its 2 nearest C (at first 1.34 Å away) move by up to 0.3 Å inwards, and two C have formed a bond of 1.38 Å.", "HSE06 often falls short in a gap this wide. DD-RSH-CAM, a hybrid whose exact exchange follows the crystal's screening in r²SCAN, puts the band edges 4.6 eV apart, by our DFT code and without spin–orbit coupling. In oxides that is often 0.5 eV or more too wide. With its edges in place of HSE06's, the same defects would give a p-type limit of 3.47 eV. In our tests on four oxides and nitrides, published n-type limits lay within about 0.2 eV of DD-RSH-CAM's, and three p-type ones between the two hybrids'.", "The N vacancy (3+), the N vacancy (2+), the H vacancy (3+), the H vacancy (2+), the Zn vacancy (4+), the C vacancy (4+), the C vacancy (3+), the O vacancy (4+), the O vacancy (3+), the C₁₂N₄H₁₀ vacancy (2+), the C₁₂N₄H₁₀ vacancy (+), the C₅H₇O₂ vacancy (3+), the C₅H₇O₂ vacancy (2+), interstitial H (3+), interstitial H (2+), interstitial Zn (4+), interstitial Zn (3+), interstitial C (4+), interstitial C (3+), interstitial O (2+), interstitial O (+), N on H (4+), N on H (3+), N on Zn (3+), N on Zn (2+), N on C (3+), N on C (2+), N on O (3+), N on O (2+), H on N (4+), H on N (3+), H on Zn (3+), H on Zn (2+), H on O (3+), H on O (2+), Zn on N (5+), Zn on H (3+), Zn on H (2+), Zn on O (4+), C on N (3+), C on N (2+), C on Zn (4+), C on O (2+), C on O (+), O on N (3+), O on N (2+), O on H (3+), O on H (2+), O on Zn (2+), O on Zn (4+), O on Zn (3+), O on C (4+) and O on C (3+) are left out, since each doesn't hold that charge here, and takes electrons from the valence band or from distant atoms. The N vacancy (3−), the N vacancy (2−), the H vacancy (3−), the H vacancy (2−), the Zn vacancy (4−), the C vacancy (4−), the C vacancy (3−), the O vacancy (2−), the O vacancy (−), the C₁₂N₄H₁₀ vacancy (2−), the C₁₂N₄H₁₀ vacancy (−), the C₅H₇O₂ vacancy (−), interstitial N (3−), interstitial N (2−), interstitial H (3−), interstitial H (2−), interstitial Zn (2−), interstitial Zn (−), interstitial C (4−), interstitial C (3−), interstitial O (4−), interstitial O (3−), N on H (4−), N on H (3−), N on Zn (3−), N on C (3−), N on C (2−), N on O (3−), N on O (2−), H on N (2−), H on N (−), H on Zn (3−), H on Zn (2−), H on C (3−), H on C (2−), H on O (−), Zn on N (3−), Zn on N (2−), Zn on H (3−), Zn on H (2−), Zn on C (4−), Zn on C (3−), Zn on O (2−), C on N (3−), C on N (2−), C on H (3−), C on H (2−), C on Zn (2−), C on O (2−), C on O (−), O on N (3−), O on N (2−), O on H (3−), O on H (2−), O on Zn (4−), O on C (4−) and O on C (3−) are left out, since each doesn't hold that charge here, and gives electrons to the conduction band or to distant atoms. Whether a defect holds a charge was tested only in PBEsol or r²SCAN, so a state that is left out might be held with the Fermi level between r²SCAN's band edge and HSE06's. One of the runs for each of interstitial C (4+), Zn on O (4+) and O on H (3+) gave no usable energy, so a cheaper form may have been missed. A hole or an electron in a wide orbital that is made of a band's own states is taken to move with that band's edge from r²SCAN to HSE06. The formation energies above include that change, which is 1.23 eV for H on N (2+), 0.82 eV for interstitial C (2−), 0.82 eV for N on C (−), 0.82 eV for Zn on H (−), 0.82 eV for C on N (−) and 0.82 eV for O on N (−).", "The remaining notes are on the crystal's structure and ground state.", "Its volume ends 7% smaller than in the measured structure from which it began. The calculation leaves out thermal and zero-point expansion."]}, "run_times": {"this_property": ["Our DFT code, r²SCAN single point, 2 runs (55 atoms): 8 s (18 k-points) and 20 s (96 k-points) on 16 vCPUs (AMD EPYC).", "Our DFT code, r²SCAN single point with band energies, 3 runs (55 atoms): from 11 s (18 k-points, bands at 30 k-points) to 22 s (18 k-points, bands at 92 k-points) on 16 vCPUs, summing to 48 s.", "Our DFT code, HSE06 single point with band energies (55 atoms, 18 k-points, bands at 2 k-points): 3.2 min on 32 vCPUs (Intel Xeon).", "Our DFT code, r²SCAN DFPT Γ-point phonons, permittivity and Born charges with their ground state (55 atoms, 32 k-points, further k-points of its own for the field's response): 3.3 min on 16 vCPUs (Intel Xeon).", "pydefect, finite-size charge corrections, 574 runs: 2 to 5 s each on 4 vCPUs, summing to 27 min.", "Our DFT code, r²SCAN DFPT permittivity and Born charges with their ground state (55 atoms, 32 k-points, further k-points of its own for the field's response): 38 s on 16 vCPUs (Intel Xeon).", "Our DFT code, RPA@r²SCAN dielectric matrix at one q-point with its ground state (55 atoms, 2 k-points, 2,121 empty bands, 100 eV screening cutoff): 3.0 min on 16 vCPUs (Intel Xeon).", "Our DFT code, DD-RSH-CAM single point (55 atoms, 18 k-points): 2.8 min on 32 vCPUs (Intel Xeon).", "Our DFT code, DD-RSH-CAM's screened stand-in single point with band energies (55 atoms, 18 k-points, bands at 2 k-points): 3.7 min on 32 vCPUs (Intel Xeon).", "Its runs, timed or not, include those on the perfect crystal, and any on an element, but not those behind its hull of competing phases."]}}